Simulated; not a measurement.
{"material": "amorphous Zr₅₅Cu₃₀Al₁₀Ni₅", "nominal_atomic_percent": {"Al": 10.0, "Cu": 30.0, "Ni": 5.0, "Zr": 55.0}, "how_its_cells_were_made": "The learned potential PET-MAD-S 1.6 cooled 6 melts of about 100 atoms (starting temperature 2100 to 2300 K) at 23 to 26 K/ps, with its pressure corrected to DFT's, to 45% of their starting temperature, and then to 300 K in a few ps. VASP, in r²SCAN at one k-point, without spin, then relaxed each glass's atoms and volume at 0 K. So fast a quench leaves more disorder than a real glass has, and the composition may really crystallise or unmix.", "cell": "Number 4 of 6. One cell's values scatter about the glass's.", "atoms_in_the_cell": {"Al": 10, "Cu": 30, "Ni": 5, "Zr": 55}, "structure": {"method": "A learned potential's quench, relaxed in r²SCAN by VASP.", "cubic_cell_side_angstrom": 12.248, "positions_angstrom": {"Al": [[7.11, 7.37, 6.72], [7.98, 5.54, 2.16], [5.31, 0.88, 1.42], [3.73, 11.83, 5.16], [9.19, 1.49, 12.02], [9.67, 7.65, 7.13], [0.96, 11.51, 1.77], [3.12, 2.73, 9.84], [4.21, 3.97, 11.98], [4.58, 2.48, 7.78]], "Cu": [[1.56, 6.99, 11.84], [8.25, 10.31, 5.33], [8.09, 9.42, 7.63], [11.65, 7.95, 8.59], [11.3, 10.14, 1.27], [9.82, 2.95, 6.58], [3.3, 6.0, 1.08], [2.98, 10.27, 6.97], [6.96, 0.28, 11.8], [4.95, 1.73, 11.32], [5.44, 6.07, 11.83], [11.59, 2.48, 11.61], [5.61, 7.31, 4.92], [1.78, 8.29, 9.85], [3.86, 9.21, 9.01], [1.38, 7.54, 4.38], [6.87, 8.24, 11.89], [0.63, 2.71, 1.74], [11.6, 6.66, 0.82], [0.56, 5.46, 5.28], [4.33, 7.7, 7.03], [9.02, 0.25, 9.94], [4.65, 11.53, 11.84], [11.56, 11.11, 3.55], [5.38, 4.8, 1.84], [0.13, 2.7, 6.4], [11.67, 7.52, 5.9], [7.9, 0.66, 1.83], [5.43, 0.45, 6.84], [0.92, 6.01, 9.27]], "Ni": [[10.34, 5.79, 2.97], [6.08, 2.4, 3.13], [1.44, 0.74, 9.78], [6.16, 9.69, 3.93], [1.85, 3.53, 4.45]], "Zr": [[11.42, 3.43, 4.04], [4.3, 2.5, 5.05], [6.98, 3.14, 0.58], [6.35, 4.79, 4.31], [5.94, 7.36, 9.35], [8.23, 12.21, 7.14], [9.1, 10.66, 2.85], [2.11, 1.05, 7.17], [5.22, 5.21, 6.97], [5.53, 7.45, 2.13], [10.82, 1.06, 2.06], [5.68, 10.02, 6.69], [6.51, 0.07, 4.17], [2.32, 4.3, 7.1], [6.76, 1.31, 9.35], [2.11, 10.54, 11.62], [3.43, 5.93, 9.76], [6.6, 10.45, 9.84], [3.36, 3.06, 2.23], [1.31, 1.08, 4.07], [0.42, 3.15, 9.25], [7.2, 2.75, 6.48], [0.89, 5.48, 2.46], [3.74, 8.92, 4.45], [1.85, 8.5, 1.8], [3.66, 11.05, 2.31], [3.9, 12.0, 9.25], [3.43, 5.68, 4.2], [11.23, 5.13, 7.48], [11.77, 8.78, 11.31], [10.95, 5.66, 10.58], [9.25, 5.44, 5.26], [1.39, 4.34, 11.89], [5.98, 4.08, 9.75], [10.33, 4.1, 1.01], [9.47, 3.06, 9.61], [0.9, 10.63, 8.67], [8.8, 8.03, 9.96], [2.29, 1.21, 0.04], [4.19, 8.57, 11.74], [10.87, 10.19, 6.26], [1.77, 7.72, 7.14], [9.0, 10.68, 11.96], [8.09, 5.55, 11.39], [11.68, 12.1, 11.29], [8.19, 5.29, 8.22], [9.21, 7.91, 1.08], [6.5, 10.31, 1.37], [8.08, 7.94, 4.01], [8.57, 2.8, 3.52], [10.3, 0.72, 5.02], [11.17, 8.2, 3.4], [10.18, 10.27, 9.15], [1.32, 10.28, 4.76], [11.13, 0.81, 8.06]]}}, "density": {"method": "The volume that VASP's r²SCAN gave after the learned potential's quench.", "known_error": "Against 31 measured amorphous metals it was 3% high on average, and its root-mean-square error in a change was 9%.", "g_per_cm3": 6.77}, "resistivity": {"method": "Calculated by the Kubo–Greenwood formula, in r²SCAN without spin, by our plane-wave PAW DFT code, at 500 eV on a shifted 3×3×3 mesh. The formula's delta function is broadened to a half-width of 0.1 eV at 1/e of its height. The conductivity is averaged over the axes. The structure is VASP's relaxed one, with no thermal motion, so the temperature enters only by the Fermi function. Spin–orbit coupling, localisation beyond the cell, and a real sample's impurities, voids and surfaces are left out.", "known_error": "It narrowly missed our bar on 93 measured amorphous metals with under 40% of Mn, Fe and Co. It was about 10% low on average, and the root-mean-square error of the logarithm was 26% (32% among films), against 53% for one constant. By a split made afterwards, the 71 that are based on transition metals give 21% against 28%, with 83% of clearly different pairs in the right order, where our bar is 85%. All ten that measure over 300 µΩ cm came out at 0.4 to 0.7 of that. Only one of the 93 held nitrogen, and none was a boride or phosphide of an early transition metal.", "at_300_k_microohm_cm": 185.0, "at_other_broadenings_microohm_cm": {"0.05 eV": 194.0, "0.2 eV": 168.0, "0.4 eV": 159.0}, "notes_on_the_results": {"cautions": ["Among the checked alloys that were calculated at 100 to 200 µΩ cm, one constant did as well as this method (22%), so a small difference from another such alloy may not be real."]}}, "density_of_states": {"method": "Our sums over the same levels, in r²SCAN without spin, by our plane-wave PAW DFT code, each broadened by exp(−x²/s²) with s = 0.15 eV, and counting both spins.", "known_error": "It wasn't checked against measurements. A measured Sommerfeld coefficient is larger than the bare one, by the electrons' coupling to vibrations and spins.", "at_the_fermi_level_per_ev_and_atom": 0.87}, "run_times": ["r²SCAN ground state and Kubo–Greenwood sums in our DFT code (100 atoms): 315 s on 16 vCPUs (AMD EPYC)."]}